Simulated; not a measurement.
{"formula": "Cs2NaTlF6", "space_group": "Fm-3m", "property": "lattice thermal conductivity", "of": {"temperature_K": 300}, "method": {"name": "the phonons' Boltzmann equation with three-phonon, four-phonon and isotope scattering, and wave-like tunnelling between branches, on forces from r²SCAN", "program": "The DFT code, phono3py 4.13 and FourPhonon 1.3, with our own scripts for the force constants", "known_error": "In our test of r²SCAN near 300 K on 7 crystals with such strongly damped phonons, it was typically a factor of 1.4 from the measured value, and mostly too low."}, "notes": ["The crystal is taken as perfectly ordered, and any mixing of its elements on one kind of site, as in a solid solution, would usually lower the conductivity, and greatly if their masses differ widely.", "The conductivity is a mean over directions, for the perfect lattice as it is at 0 K, whether or not that survives to this temperature.", "The force constants were fitted to the forces in 52 randomly displaced supercells, with Born charges found by perturbation theory with r²SCAN.", "The strongest bonds set the cubic forces' share, which says little of a loosely held atom.", "The carriers' medians are weighted by the heat that each mode carries, and that of the free path needn't be the product of the other two. These medians follow whichever modes still carry the heat, so more scattering can raise them.", "Branches are counted from the lowest at each wavevector.", "The phonons' mesh has 729 wavevectors, and a listed mode's share of the heat is that of all its equivalent wavevectors together. The modes nearest Γ also stand for the longer waves that the mesh misses, so their shares, and those of the lowest frequencies, depend on the mesh.", "Tunnelling between branches is in the conductivity, and is left out of the shares of the heat and of the medians.", "Wavevectors q are in the reciprocal axes of the conventional cell.", "The vibrations are calculated without spin–orbit coupling, which can shift them with such heavy atoms.", "The remaining notes are on the crystal's structure and ground state.", "The gap of a halide in r²SCAN is typically 25 to 35% too narrow, by our tests."], "caution": "Some of these results are doubtful; see the notes after them.", "values": {"conductivity_W_per_m_K": 1.0, "isotopically_pure_conductivity_W_per_m_K": 1.0, "conductivity_in_100_nm_grains_W_per_m_K": 0.87, "frequency_below_which_heat_is_carried_in_100_nm_grains_cm-1": {"50%": 39, "90%": 159}, "percent_of_heat_by_the_lowest_three_branches_in_100_nm_grains": 79, "lattice_thermal_diffusivity_mm2_per_s": 0.48, "isochoric_heat_capacity_MJ_per_m3_K": 2.11, "heat_carriers": {"median_free_path_nm": 12, "median_speed_km_per_s": 1.8, "median_lifetime_ps": 6.0, "percent_of_heat_capacity_that_carries_half_the_heat": 0.78}, "frequency_below_which_heat_is_carried_cm-1": {"50%": 36, "90%": 112}, "percent_of_heat_by_frequency_cm-1": {"0 to 25": 32, "25 to 50": 42, "50 to 75": 11, "75 to 100": 3, "100 to 125": 2, "125 to 150": 1, "150 to 175": 1, "175 to 200": 2, "200 to 225": 1, "over 225": 4}, "percent_of_heat_by_branch": {"1": 23, "2": 27, "3": 32, "4": 1, "5": 1, "6": 1, "7 to 30": 15}, "modes_that_carry_the_most_heat": [{"branch": 3, "at": "q = (1/9, 1/9, 1/9)", "equivalent_wavevectors": 8, "frequency_cm-1": 24, "speed_km_per_s": 3.3, "lifetime_ps": 17, "percent_of_heat": 10.4}, {"branch": 3, "at": "q = (1/3, 1/9, 1/9)", "equivalent_wavevectors": 24, "frequency_cm-1": 44, "speed_km_per_s": 2.8, "lifetime_ps": 5.8, "percent_of_heat": 5.4}, {"branch": 2, "at": "q = (1/9, 1/9, 1/9)", "equivalent_wavevectors": 8, "frequency_cm-1": 14, "speed_km_per_s": 1.9, "lifetime_ps": 22, "percent_of_heat": 4.5}, {"branch": 1, "at": "q = (1/9, 1/9, 1/9)", "equivalent_wavevectors": 8, "frequency_cm-1": 14, "speed_km_per_s": 1.9, "lifetime_ps": 22, "percent_of_heat": 4.5}, {"branch": 1, "at": "q = (2/9, 0, 0)", "equivalent_wavevectors": 6, "frequency_cm-1": 16, "speed_km_per_s": 1.9, "lifetime_ps": 30, "percent_of_heat": 4.2}, {"branch": 2, "at": "q = (2/9, 0, 0)", "equivalent_wavevectors": 6, "frequency_cm-1": 16, "speed_km_per_s": 1.9, "lifetime_ps": 30, "percent_of_heat": 4.2}, {"branch": 3, "at": "q = (2/9, 2/9, 0)", "equivalent_wavevectors": 12, "frequency_cm-1": 39, "speed_km_per_s": 3.0, "lifetime_ps": 7.2, "percent_of_heat": 4.1}, {"branch": 3, "at": "q = (2/9, 0, 0)", "equivalent_wavevectors": 6, "frequency_cm-1": 28, "speed_km_per_s": 3.2, "lifetime_ps": 9.6, "percent_of_heat": 3.9}], "heat_capacity_weighted_anharmonic_linewidth_percent_of_frequency": 7.7, "cubic_forces_at_classical_thermal_displacements_percent_of_harmonic": 29, "four_phonon_percent_of_heat_carrying_phonons_scattering": 13, "tunnelling_percent_of_conductivity": 21}, "structure": {"cell": {"a": 8.99}, "sites": [["Cs", "8c", 0.25, 0.25, 0.25], ["Na", "4a", 0, 0, 0], ["Tl", "4b", 0.5, 0.5, 0.5], ["F", "24e", 0.2576, 0, 0]], "relaxed_in": "r²SCAN", "starting_structure": "a calculated one from the Materials Project"}, "ground_state": {"method": "r²SCAN", "program": "dft", "energy_above_hull_meV_per_atom": 0, "magnetic_order": "none"}, "notes_on_the_results": {"notes": ["The conductivity would be 15% higher without four-phonon scattering, and unchanged in the relaxation-time approximation.", "Our own correction for the longest sound waves, which phono3py's mesh samples poorly, gives 12% of the conductivity.", "The grains' walls are taken to scatter every phonon. The conductivity in grains includes 0.21 W/(m K) of tunnelling, which was calculated again with the walls' scattering added to the modes' widths.", "Tunnelling isn't calculated again for the mean values without four-phonon scattering and with one isotope of each element, but is held at 0.21 W/(m K).", "By the fitted force constants, the lowest optical mode at Γ is 71 cm⁻¹, with 100% of its kinetic energy on Cs; and the lowest mode of the waves that double the cell, at L, is 47 cm⁻¹, moving the atoms mostly across the wavevector, with 54% of its kinetic energy on Cs, 33% on Tl and 13% on F. A mode can be low because its atoms are heavy, so these shares needn't show which atom is held most loosely.", "At 300 K its phonons are strongly damped. Heat then also shifts their frequencies, which is left out, and can change the value by a third or more.", "A separate calculation of its harmonic spectrum, by frozen waves, found no imaginary mode at its own wavevectors."]}, "run_times": {"this_property": ["Drawing of randomly displaced supercells: 1 s on 4 vCPUs (AMD EPYC).", "r²SCAN single point, 46 runs: from 9 s (30 atoms, 4 k-points) to 24 s (40 atoms, 2×2×2 k-mesh) on 4 vCPUs (AMD EPYC), summing to 13 min.", "r²SCAN single point, 10 runs (50 atoms): from 8 s (2×2×2 k-mesh) to 12 s (12 k-points) on 16 vCPUs (AMD EPYC), summing to 1.7 min.", "r²SCAN DFPT permittivity and Born charges with their ground state (10 atoms, 4×4×4 k-mesh, further k-points of its own for the field's response): 16 s on 4 vCPUs (AMD EPYC).", "phono3py and FourPhonon, phonon Boltzmann transport with three-phonon scattering and randomly sampled four-phonon processes, after a fit of force constants to given forces (10 atoms, 729 three-phonon q-points): 44 s on 16 vCPUs (AMD EPYC).", "Together these used 93 vCPU-minutes."]}}